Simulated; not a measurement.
{"fragment": "H", "formula": "H", "covered_by": "Si*, 8 in the cell, or 7.8 a nm²", "face": "Ir(111)", "about": "Part of a network of reactions for the thermal atomic layer deposition of Ir on itself. The slab was cut from the crystal at rev-vdW-DF2's lattice (a = 3.859 Å), and is 11.1 Å thick, with its lowest 67% of atoms held. In rev-vdW-DF2's tests of this slab with Cl, CO and an adatom, a finer k-mesh than the energies' moved an energy of adsorption by up to 0.02 eV (1.0%), a wider cell (where the site was the same) by 0.05 eV (2.3%), and more held layers by 0.06 eV (2.9%), where the percentages are of those energies' mean size.", "method": "Plane-wave PAW DFT in our DFT code. rev-vdW-DF2 made the structures and vibrations, from starts that learned potentials proposed, and r²SCAN+rVV10, optB88-vdW and RPBE are single points on those structures. optB88-vdW is close kin to rev-vdW-DF2, so their agreement shows little. RPBE has no dispersion, so it binds large fragments too weakly, to the slab and to each other. A star marks what is adsorbed. Energies are electronic, with no zero-point energy unless they say so. PET-MAD ran with D3 dispersion. The slab is Ir96, with its lowest 64 atoms held, in a cell of 1.03 nm² by 27.5 Å, with a dipole correction. Its k-mesh is 2×2 shifted for structures and 3×3 shifted for energies, which are extrapolated from a Gaussian smearing of 0.2 eV. Each energy had a search for lower electronic states. rev-vdW-DF2's also tested for a magnet, and the other methods have spin only where it found one. In a bond or a structure the slab's atoms are marked (s) and the layer's (l), and z is from the slab's highest atom under the layer alone. Atoms count as bonded within 1.22 times the sum of their covalent radii plus 0.1 Å, and hollows of different stacking aren't told apart. Wavenumbers are with the slab held still, so by the reduced mass the stretch of a bond to one of its atoms is too low, by up to about half where that atom is much the lighter. The layer is held still too, so the stretch of a heavy atom's bond to one of its light atoms can be several times too low. The layer serves as the surface. Its atoms stay near their places in the lowest arrangement found in which all touch the slab, and none of the slab's moves by over about 1.8 Å. Each energy is taken against that layer alone. Whatever the equation names is added to the whole layer. Whether such a layer would form, or last at a process's temperature, isn't tested here.", "the_layer_alone_in_rev-vdW-DF2": {"copies_by_their_bonds": {"Si to 3 Ir": 8}, "contacts_of_bonding_length_between_copies": {"Si–Si": 8}}, "known_errors": ["Against 9 binding energies of H, O and small molecules on Ru, Rh and Ir, derived from measurements, the mean absolute error was 0.33 eV (29% of the mean size) in rev-vdW-DF2, 0.49 (43%) in r²SCAN+rVV10, 0.33 (29%) in optB88-vdW and 0.29 (25%) in RPBE. In rev-vdW-DF2, all of them were too strong. RPBE's error is mostly that of NH₃ and two alkanes, which it binds too weakly or not at all. In rev-vdW-DF2, 7 differences between them of over 0.2 eV (0.61 on average) were 25% off, and 100% had the right sign. So rev-vdW-DF2 missed our pass mark (0.2 eV and 25%, with differences under 50% off and 85% right in sign). Trends between faces are barely tested. No measured case had a halogen, a precursor or a large ligand, or was on Mo or a compound.", "That check is of clean faces. Among spectators only two values were checked, water's binding among O on Ru and CO's barrier to burning among O on Rh (with 0.44 of a layer, against the measured 0.5), and the mean absolute error was 0.18 eV (20% of the mean size) in rev-vdW-DF2, 0.33 (37%) in r²SCAN+rVV10, 0.18 (21%) in optB88-vdW and 0.27 (30%) in RPBE. These are too few for a pass.", "A lower arrangement may exist. A fragment that is no step's reactant has seldom had such a start.", "Of 161 random states and tops on covered faces, a search twice as long from another seed found one lower by over 0.1 eV for 29 (18%), by 1.12 eV at most, and only a higher one for 25. It found one for 1 of the 2 that had none.", "In 14 random cases with no spin in the narrower cells, VASP's r²SCAN+rVV10 gave the saddles' heights over their two ends within 0.008 eV of this program's on average (1.0% of their mean size), and 0.04 eV at worst."], "search": "The learned potential PET-MAD relaxed 32 starts. Another learned potential relaxed the lowest again, with more starts. DFT relaxed 2 of the proposed structures.", "reaction": "0.5 H2(g) → H*", "its_energy_eV": {"covered": {"rev-vdW-DF2": -0.45, "r²SCAN+rVV10": -0.63, "optB88-vdW": -0.44, "RPBE": -0.38, "range": "0.25 eV, 53% of their mean size (0.19 eV without RPBE)", "signs": "agree"}, "clean": {"rev-vdW-DF2": -0.5, "r²SCAN+rVV10": -0.62, "optB88-vdW": -0.47, "RPBE": -0.37}}, "rise_from_the_clean_face_eV": {"rev-vdW-DF2": 0.05, "r²SCAN+rVV10": -0.01, "optB88-vdW": 0.03, "RPBE": -0.01, "range": "0.06 eV, of values near zero (0.06 eV without RPBE)", "signs": "too near zero to tell"}, "in_rev-vdW-DF2": {"bonded": "H to 1 Si", "bonded_on_the_clean_face": "H to 1 Ir", "bonds_to_the_slab_Å": {"H1–Si(l)": [1.5]}, "bader_charge_e": -0.61, "work_function_eV": {"the_layer_alone": 5.23, "with_it": 5.11}, "wavenumbers_cm-1": "484 517 2086", "structure_Å": "H1 0.00 0.00 3.21; Si(l) -0.10 0.03 1.71"}, "run_times": ["a search for a fragment's layers with the learned potential PET-MAD (114 atoms): 1,962 s on 16 vCPUs (AMD EPYC).", "anneals by molecular dynamics, and relaxations with a learned potential, and not DFT (104 atoms): 110 s on one shared H100.", "relaxations with a learned potential, and not DFT, 2 runs (104 to 105 atoms): 1 to 5 s each on one shared H100.", "rev-vdW-DF2 relaxation of a slab in our DFT code, 6 runs (104 to 105 atoms): 64 to 328 s each on 16 vCPUs (AMD EPYC, Intel Xeon).", "rev-vdW-DF2 single point on a slab in our DFT code, with a search for lower electronic states, 3 runs (104 to 105 atoms): 56 to 602 s each on 16 vCPUs (AMD EPYC, Intel Xeon).", "a search for a fragment's poses with the learned potential PET-MAD (105 atoms): 130 s on 16 vCPUs (Intel Xeon).", "r²SCAN+rVV10 single point on a slab in our DFT code, with a search for lower electronic states, 2 runs (104 to 105 atoms): 186 to 1,116 s each on 16 vCPUs (AMD EPYC, Intel Xeon).", "optB88-vdW single point on a slab in our DFT code, with a search for lower electronic states, 2 runs (104 to 105 atoms): 73 to 75 s each on 16 vCPUs (AMD EPYC).", "RPBE single point on a slab in our DFT code, with a search for lower electronic states, 2 runs (104 to 105 atoms): 50 to 64 s each on 16 vCPUs (AMD EPYC, Intel Xeon).", "rev-vdW-DF2 force constants of an adsorbate by finite differences in our DFT code (105 atoms): 322 s on 16 vCPUs (Intel Xeon)."]}